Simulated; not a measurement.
{"formula": "Ag3NSeO3", "space_group": "R3c", "property": "electronic permittivity and Born charges", "method": {"name": "HSE06 perturbation theory, with the ions held, on the structure from r²SCAN", "program": "dft", "known_error": "In our tests of HSE06 on 19 crystals without moments, the electronic permittivity was typically 2% from the measured one, and at worst 35% too low."}, "notes": ["The indices and the reflectance, at normal incidence, hold well below the gap and above the vibrations, and the polarisability is by Clausius and Mossotti's relation. A single permittivity is a mean over directions, and the single index and the reflectance follow from the mean electronic permittivity. The principal indices are listed lowest first, and the birefringence is their spread.", "Tensors have x along a and y in the plane of a and b, and a Born tensor is that of the atom at its site's listed position, with a row for each direction of the field.", "The structure's stability wasn't tested in HSE06.", "The remaining notes are on the crystal's structure and ground state.", "r²SCAN puts Cu's and Ag's filled d levels too high, so such a compound's gap is typically 0.8 to 1.5 eV too narrow, and can close."], "caution": "Some of these results are doubtful; see the notes after them.", "values": {"electronic_permittivity": 4.43, "refractive_index": 2.11, "principal_refractive_indices": [2.091, 2.091, 2.134], "birefringence": 0.043, "reflectance_below_the_gap": 0.127, "electronic_polarisability_Å3_per_formula_unit": 15.2, "electronic_permittivity_tensor": [[4.37, 0, 0], [0, 4.37, 0], [0, 0, 4.55]], "born_charges_e": [{"site": "Ag", "mean": 1.14, "tensor": [[0.91, -0.02, -0.09], [-0.24, 1.39, -0.23], [-0.01, -0.36, 1.12]]}, {"site": "N", "mean": -1.67, "tensor": [[-1.38, 0.01, 0], [-0.01, -1.38, 0], [0, 0, -2.26]]}, {"site": "Se", "mean": 3.52, "tensor": [[3.11, -0.23, 0], [0.23, 3.11, 0], [0, 0, 4.34]]}, {"site": "O", "mean": -1.75, "tensor": [[-1.34, 0.3, 0.26], [0.23, -2.1, -0.56], [0.21, -0.58, -1.81]]}]}, "structure": {"cell": {"a": 8.462, "c": 11.555}, "sites": [["Ag", "18b", 0.0609, 0.2614, 0], ["N", "6a", 0, 0, 0.068], ["Se", "6a", 0, 0, 0.2174], ["O", "18b", 0.0733, 0.2086, 0.2726]], "relaxed_in": "r²SCAN", "starting_structure": "a measured one from the Crystallography Open Database"}, "ground_state": {"method": "r²SCAN", "program": "dft", "energy_above_hull_meV_per_atom": 327, "magnetic_order": "none"}, "notes_on_the_results": {"notes": ["Where the gap without exact exchange is narrow or closed, as it is here, HSE06's electronic permittivity can be far off."]}, "run_times": {"this_property": ["HSE06 single point (16 atoms, 32 k-points): 55 s on 16 vCPUs (Intel Xeon).", "HSE06 DFPT permittivity and Born charges with their ground state (16 atoms, 32 k-points): 6.2 min on 16 vCPUs (AMD EPYC).", "Together these used 1.9 vCPU-hours."]}}